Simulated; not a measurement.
{"material": "amorphous SiO₂/largely crystalline HfO₂ with an oxide layer of 50% Be and 50% Ho, at 10.9×10¹⁴ cations/cm²", "family": "thinner and thicker dipole layers between amorphous silica and largely crystalline hafnia", "design": {"dopant": "Ho", "codopant": "Be", "share": 50, "cations": 12}, "added_cations_1e14_per_cm2": {"Be": 5.44, "Ho": 5.44}, "method": "Learned potentials made this structure. NEP89 quenched the two films, and PET-MAD relaxed them, and then, with every mass set to 25 u, melted the middle of the stack at 5000 K, held it at 3200 K for 4.5 ps, cooled it to 1400 K in 9 ps and then to 100 K, and relaxed it. r²SCAN in our DFT code at 500 eV (PAW, Γ point, dipole correction) then relaxed it for up to 12 steps, towards 0.12 eV/Å. Atoms tagged 0 stayed where the potentials put them, and those tagged 2 moved as one body. The undoped stacks' and crystalline oxides' values were calculated beforehand in our DFT code, with the same PAW files. A threshold shift is the vacuum step of a blank, which is the same stack with a layer of HfO₂, less this stack's. The learned potential is poor for open 4f shells, so it melted Y in place of Ho, and only the DFT relaxation tells the two apart. There Ho is trivalent, with its 4f electrons held in the core, so their levels are left out of the gap. The blank's layer has as many cations as this one. What HSE06 adds to the blank is taken from a blank with eight. No cell was tested for whether bonds still join the silica to the hafnia.", "check_against_measurements": "At this dose the method failed its check. With La, Al and Y, mean shifts from the blank were 0.37 V off, where predicting no shift gives 0.29, though the three came out in the measured order. From the stack with no layer, which wasn't the check's zero, they were 0.20 V off. The measured values were interpolated or scaled from other doses, and the other elements and quantities are unchecked at this one. No measured shift was compared for Be. No measured shift was compared for Ho.", "limits": "There is no silicon channel, gate metal or fixed charge, and the layer was put at the interface by hand. The potentials have no explicit long-range electrostatics. PET-MAD's energies favour large dipoles more than r²SCAN's do, so it probably exaggerates differences between layers. The slab's free faces can set its gap. The melt's height is fixed by an assumed volume for each oxide, which the added thickness mostly repeats.", "note": "This is one small glass. Its step scatters from glass to glass by 0.6 to 1.2 V, depending on the layer, so only the mean of many is a prediction. A state's shares are as our DFT code divides it among the atoms, and another division would give other shares.", "caution": "Some of these results are doubtful; see the notes after them.", "zero_of_the_shifts": "The blank only adds HfO₂ to HfO₂, which should shift nothing, yet its vacuum step lies 0.41 ± 0.05 V from that of the stack with no layer, for an unknown cause. So the zero of these shifts is unsure by about that much, and those from the blank were mostly more negative than the measured ones. This layer's mean shift is negative from the blank and positive from the stack with no layer, so the calculation doesn't show which way it moves a threshold.", "threshold_shift_of_all_cells_V": {"mean": -0.375, "standard_error": 0.075, "cells": 128, "mean_from_the_stack_with_no_layer": 0.035}, "r2SCAN": {"vacuum_step_hafnia_less_silica_eV": -1.419, "slab_gap_eV": 3.944, "highest_filled_state_shares": {"Si": 0.01, "O": 0.93, "Hf": 0.01, "Ho": 0.01, "Be": 0.05}, "lowest_empty_state_shares": {"Si": 0.0, "O": 0.4, "Hf": 0.6, "Ho": 0.0, "Be": 0.0}, "threshold_shift_V": -0.268, "largest_force_left_eV_per_angstrom": 0.096, "dopants": {"Be": {"effective_coordination_number": 3.33, "oxygen_bond_angstrom": 1.615, "share_of_its_oxygens_on_Si": 0.38, "share_of_its_oxygens_on_Hf": 0.38}, "Ho": {"effective_coordination_number": 5.41, "oxygen_bond_angstrom": 2.282, "share_of_its_oxygens_on_Si": 0.41, "share_of_its_oxygens_on_Hf": 0.56}}, "Si_O_Si_bridges": 42, "oxygens_on_one_Si": 12, "O_O_bonds": 0}, "structure_from_the_learned_potentials": {"cell_angstrom": [10.5, 10.5, 29.0], "elements": "Si O Si O O O O O O Si O O O O Si Si O Si O Si O O O O Si O Si Si O O Si O O Si Si Si O O O Si O Si O O O Si Si Si Si O O O O O O O O O O O Si Si O O Si O O Si O O O O Hf O O O O O O O O O O O Hf Hf Hf O Hf O O O O O Hf Hf O O Hf O Hf O O O Hf O O O O Hf Hf O O Hf O O O O Hf Hf O O Hf Hf O O Hf O O Hf O O O Hf Hf O O O Hf O Hf O Hf O Ho O O Ho Ho Ho O Be O Be O Be Ho O O Ho O O O O O O Be Be O O Be", "tags": "111010101100101011100001100001100000100110101101111001101110001000011100111121222112111212221112212122221211222122212111211211122111122112212222111111111111111111111111111", "positions_angstrom": [[6.126, 9.777, 10.712], [10.483, 0.824, 10.203], [2.887, 8.523, 11.551], [9.895, 1.526, 6.079], [4.553, 4.646, 12.319], [2.95, 8.216, 5.357], [2.512, 9.997, 12.116], [3.954, 6.67, 8.782], [8.14, 4.365, 12.104], [9.103, 3.412, 15.589], [7.539, 0.433, 5.311], [5.524, 9.154, 5.282], [1.606, 7.433, 11.717], [8.316, 4.594, 7.723], [9.968, 0.938, 11.748], [4.426, 3.384, 8.605], [1.496, 4.216, 12.76], [7.252, 4.443, 8.923], [1.712, 2.684, 10.414], [0.412, 2.685, 6.622], [1.203, 8.597, 7.268], [1.874, 0.763, 8.247], [1.94, 2.366, 6.206], [7.551, 5.724, 9.95], [8.324, 5.83, 11.402], [10.326, 4.081, 6.057], [7.068, 9.426, 5.752], [8.041, 10.284, 8.352], [0.317, 2.795, 8.251], [5.646, 8.455, 9.838], [1.826, 2.834, 12.044], [9.375, 7.399, 7.303], [2.1, 6.208, 6.852], [9.219, 7.242, 5.685], [4.06, 9.236, 6.012], [2.875, 1.327, 7.057], [0.729, 1.692, 12.587], [3.12, 4.274, 8.277], [8.546, 5.795, 5.36], [7.596, 2.958, 11.488], [6.577, 9.386, 12.225], [1.636, 7.568, 6.079], [7.489, 10.241, 9.873], [5.764, 4.244, 8.252], [7.507, 3.156, 9.882], [4.691, 3.183, 11.741], [8.265, 1.59, 6.188], [4.279, 8.229, 9.017], [0.653, 6.885, 10.475], [4.524, 3.068, 10.155], [8.637, 1.802, 11.818], [0.289, 7.352, 5.152], [3.415, 0.221, 6.013], [9.962, 6.113, 11.309], [3.029, 8.692, 9.947], [9.588, 9.929, 8.016], [6.156, 2.573, 12.127], [3.409, 2.233, 12.302], [9.778, 10.128, 12.664], [7.849, 1.303, 7.766], [10.303, 8.498, 8.066], [2.657, 5.803, 8.326], [1.481, 5.954, 9.457], [7.112, 9.356, 7.384], [8.732, 4.411, 6.179], [4.313, 8.902, 7.563], [8.168, 8.371, 5.151], [0.995, 1.734, 9.284], [4.867, 0.252, 10.881], [10.472, 8.073, 9.623], [4.19, 2.051, 7.702], [7.878, 3.098, 5.686], [4.144, 9.354, 17.779], [5.475, 2.136, 15.281], [0.832, 6.085, 19.961], [8.856, 0.254, 17.844], [0.742, 4.146, 23.848], [4.234, 0.575, 20.213], [4.243, 4.146, 23.848], [0.742, 9.395, 23.849], [9.494, 1.736, 21.839], [1.323, 6.26, 15.944], [6.492, 5.405, 15.036], [7.743, 9.394, 23.848], [7.476, 9.509, 17.148], [7.903, 6.0, 16.233], [6.051, 6.856, 19.555], [4.244, 9.394, 23.848], [2.738, 7.134, 19.724], [5.994, 9.712, 22.029], [5.991, 1.739, 21.839], [9.494, 9.711, 22.028], [7.674, 8.055, 18.969], [10.432, 8.12, 18.175], [1.828, 1.807, 16.567], [2.492, 8.244, 23.419], [4.24, 6.954, 23.786], [2.763, 6.228, 17.977], [9.494, 2.995, 23.421], [9.263, 5.681, 17.995], [4.244, 5.579, 22.318], [7.745, 4.145, 23.849], [7.746, 6.953, 23.789], [4.244, 1.705, 23.795], [9.464, 7.06, 19.492], [2.493, 4.464, 22.03], [2.82, 8.403, 16.446], [0.091, 3.063, 16.194], [9.494, 4.459, 22.026], [5.994, 2.994, 23.422], [9.494, 8.244, 23.42], [7.765, 0.603, 20.225], [0.743, 6.953, 23.793], [4.245, 0.332, 22.323], [2.487, 6.99, 21.835], [4.298, 5.854, 20.211], [0.744, 1.704, 23.794], [4.631, 8.225, 19.387], [7.78, 4.189, 18.753], [0.787, 8.448, 16.41], [2.495, 1.742, 21.84], [9.251, 3.105, 19.31], [9.603, 1.183, 19.401], [2.493, 2.996, 23.423], [0.545, 0.087, 20.29], [3.2, 0.688, 17.67], [2.316, 0.594, 19.55], [5.994, 4.462, 22.03], [5.994, 6.987, 21.837], [6.013, 1.284, 19.644], [7.752, 5.684, 20.189], [1.071, 1.885, 18.574], [7.988, 3.836, 16.756], [7.744, 0.329, 22.321], [0.743, 5.581, 22.319], [2.763, 1.333, 14.876], [6.408, 5.684, 17.832], [7.743, 1.703, 23.791], [0.745, 0.332, 22.322], [2.416, 9.112, 19.068], [7.746, 5.578, 22.319], [9.496, 6.987, 21.837], [5.993, 8.244, 23.418], [2.494, 9.716, 22.031], [5.596, 6.294, 13.166], [5.622, 8.31, 16.857], [5.911, 0.036, 18.067], [8.039, 8.984, 13.797], [1.085, 4.826, 17.687], [4.98, 4.179, 16.334], [9.344, 5.001, 14.995], [5.21, 9.168, 13.245], [4.164, 8.01, 12.398], [3.946, 0.438, 12.148], [4.173, 6.274, 15.583], [4.342, 1.213, 14.605], [0.633, 5.944, 13.873], [4.593, 0.081, 13.561], [2.81, 3.577, 16.846], [1.256, 10.323, 13.89], [5.823, 8.152, 14.324], [7.718, 6.88, 12.462], [0.804, 10.418, 16.071], [8.348, 7.942, 15.934], [8.304, 2.333, 14.75], [7.326, 10.462, 15.354], [5.146, 7.555, 15.602], [2.899, 6.707, 16.414], [6.124, 3.042, 18.798], [0.365, 8.209, 14.417], [6.978, 1.531, 15.105]]}, "structure_after_r2SCAN": {"cell_angstrom": [10.5, 10.5, 29.0], "elements": "Si O Si O O O O O O Si O O O O Si Si O Si O Si O O O O Si O Si Si O O Si O O Si Si Si O O O Si O Si O O O Si Si Si Si O O O O O O O O O O O Si Si O O Si O O Si O O O O Hf O O O O O O O O O O O Hf Hf Hf O Hf O O O O O Hf Hf O O Hf O Hf O O O Hf O O O O Hf Hf O O Hf O O O O Hf Hf O O Hf Hf O O Hf O O Hf O O O Hf Hf O O O Hf O Hf O Hf O Ho O O Ho Ho Ho O Be O Be O Be Ho O O Ho O O O O O O Be Be O O Be", "tags": "111010101100101011100001100001100000100110101101111001101110001000011100111121222112111212221112212122221211222122212111211211122111122112212222111111111111111111111111111", "positions_angstrom": [[6.161, 9.698, 10.657], [10.524, 0.767, 10.172], [2.932, 8.44, 11.554], [9.895, 1.526, 6.079], [4.571, 4.554, 12.284], [2.95, 8.216, 5.357], [2.584, 9.911, 12.137], [3.954, 6.67, 8.782], [8.284, 4.212, 12.028], [9.46, 3.137, 15.295], [7.539, 0.433, 5.311], [5.524, 9.154, 5.282], [1.63, 7.363, 11.686], [8.316, 4.594, 7.723], [10.012, 0.839, 11.715], [4.426, 3.384, 8.605], [1.632, 4.128, 12.689], [7.254, 4.402, 8.915], [1.751, 2.638, 10.377], [0.412, 2.685, 6.622], [1.203, 8.597, 7.268], [1.874, 0.763, 8.247], [1.94, 2.366, 6.206], [7.564, 5.652, 9.968], [8.37, 5.706, 11.396], [10.326, 4.081, 6.057], [7.068, 9.426, 5.752], [8.041, 10.284, 8.352], [0.317, 2.795, 8.251], [5.688, 8.4, 9.765], [1.901, 2.726, 11.997], [9.375, 7.399, 7.303], [2.1, 6.208, 6.852], [9.219, 7.242, 5.685], [4.06, 9.236, 6.012], [2.875, 1.327, 7.057], [0.767, 1.618, 12.543], [3.12, 4.274, 8.277], [8.546, 5.795, 5.36], [7.647, 2.844, 11.422], [6.62, 9.213, 12.129], [1.636, 7.568, 6.079], [7.522, 10.208, 9.868], [5.764, 4.244, 8.252], [7.513, 3.085, 9.827], [4.737, 3.098, 11.706], [8.265, 1.59, 6.188], [4.29, 8.218, 9.004], [0.654, 6.861, 10.444], [4.559, 3.011, 10.128], [8.639, 1.64, 11.726], [0.289, 7.352, 5.152], [3.415, 0.221, 6.013], [9.996, 6.064, 11.288], [3.055, 8.671, 9.955], [9.588, 9.929, 8.016], [6.208, 2.506, 12.083], [3.472, 2.116, 12.229], [9.868, 9.997, 12.601], [7.849, 1.303, 7.766], [10.303, 8.498, 8.066], [2.657, 5.803, 8.326], [1.464, 5.926, 9.428], [7.112, 9.356, 7.384], [8.732, 4.411, 6.179], [4.313, 8.902, 7.563], [8.168, 8.371, 5.151], [0.996, 1.716, 9.267], [4.917, 0.182, 10.826], [10.475, 8.067, 9.624], [4.19, 2.051, 7.702], [7.878, 3.098, 5.686], [4.56, 9.134, 17.62], [5.804, 1.893, 15.106], [1.158, 5.693, 19.584], [9.259, -0.126, 17.529], [1.061, 3.704, 23.453], [4.588, 0.132, 19.812], [4.562, 3.704, 23.453], [1.062, 8.953, 23.453], [9.814, 1.294, 21.444], [1.724, 6.031, 15.642], [6.792, 5.012, 14.722], [8.062, 8.952, 23.452], [7.859, 9.15, 16.88], [8.17, 5.685, 15.871], [6.344, 6.593, 19.075], [4.564, 8.952, 23.453], [3.084, 6.842, 19.401], [6.313, 9.27, 21.633], [6.311, 1.296, 21.444], [9.814, 9.269, 21.632], [8.042, 7.75, 18.682], [10.754, 7.715, 17.813], [2.206, 1.664, 16.398], [2.812, 7.802, 23.024], [4.559, 6.512, 23.391], [3.066, 6.05, 17.636], [9.813, 2.553, 23.026], [9.567, 5.326, 17.661], [4.563, 5.137, 21.923], [8.065, 3.703, 23.454], [8.065, 6.511, 23.394], [4.564, 1.262, 23.4], [9.77, 6.681, 19.15], [2.812, 4.021, 21.635], [3.532, 8.128, 16.07], [0.432, 2.828, 15.962], [9.814, 4.017, 21.631], [6.313, 2.552, 23.026], [9.814, 7.801, 23.024], [8.067, 0.226, 19.85], [1.063, 6.511, 23.397], [4.564, -0.11, 21.928], [2.807, 6.548, 21.439], [4.622, 5.51, 19.792], [1.064, 1.262, 23.399], [4.885, 7.969, 19.266], [8.072, 3.856, 18.392], [1.442, 8.264, 16.326], [2.814, 1.3, 21.445], [9.451, 2.723, 19.022], [9.922, 0.834, 19.095], [2.813, 2.554, 23.028], [0.876, -0.327, 19.9], [3.594, 0.505, 17.431], [2.627, 0.334, 19.24], [6.314, 4.02, 21.635], [6.314, 6.545, 21.441], [6.338, 0.994, 19.298], [8.014, 5.356, 19.804], [1.389, 1.671, 18.396], [8.3, 3.514, 16.42], [8.064, -0.113, 21.926], [1.062, 5.139, 21.923], [3.005, 1.251, 14.671], [6.718, 5.318, 17.459], [8.063, 1.261, 23.395], [1.064, -0.11, 21.926], [2.682, 8.814, 18.547], [8.065, 5.136, 21.924], [9.816, 6.545, 21.441], [6.313, 7.802, 23.023], [2.814, 9.273, 21.636], [5.615, 6.132, 13.22], [5.996, 7.826, 16.903], [6.313, -0.254, 17.737], [8.12, 8.758, 13.586], [1.382, 4.649, 17.382], [5.358, 3.855, 16.131], [9.682, 4.731, 14.714], [5.297, 9.002, 13.181], [4.202, 7.872, 12.364], [4.027, 0.336, 12.107], [4.537, 5.931, 15.307], [4.592, 1.054, 14.467], [0.854, 5.886, 13.677], [4.755, -0.069, 13.452], [3.17, 3.415, 16.704], [1.301, 10.246, 13.849], [5.909, 8.044, 14.297], [7.757, 6.718, 12.478], [1.279, 10.214, 16.048], [8.536, 7.629, 15.558], [8.692, 2.0, 14.493], [7.601, 10.213, 15.157], [5.183, 7.445, 15.56], [3.265, 6.339, 16.077], [6.385, 2.728, 18.404], [0.82, 8.139, 14.393], [7.306, 1.273, 14.903]]}, "notes_on_the_results": {"known_limit": "Where our DFT code holds a lanthanide's 4f shell in the core, it uses pslibrary's PAW files with an added f projector. That projector was set by agreement with VASP, so a repeat in VASP isn't wholly independent. "}, "run_times": ["melt and quench of 2 cells with the learned potential PET-MAD, 64 runs (171 atoms): 2,297 to 5,352 s each on 4 vCPUs (AMD EPYC, Intel Xeon).", "r²SCAN relaxation in our DFT code, 128 runs (171 atoms): 134 to 730 s each on 16 vCPUs (AMD EPYC, Intel Xeon).", "HSE06 single point in our DFT code, 4 runs (171 atoms): 404 to 484 s each on 16 vCPUs (AMD EPYC)."]}